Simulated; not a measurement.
{"formula": "Sr2(VO)3(SeO3)5", "space_group": "Pnma", "property": "relaxed structure and ground state", "method": {"name": "PBEsol", "program": "dft", "in_general": "The crystal is relaxed with density functional theory in a plane-wave PAW code, using PBEsol, a GGA functional, with spin. DFT starts from a learned potential's guess (PET-MAD or PET-OMat) where that lies near the starting structure, and from the starting structure too where the guess goes far. A few collinear magnetic orders are tried wherever a moment survives, and the relaxation keeps the starting symmetry unless such an order lowers it. All this is at 0 K, for perfectly ordered crystals, without zero-point energy, spin–orbit coupling, a Hubbard U or long-range dispersion forces."}, "structure": {"cell": {"a": 16.568, "b": 10.626, "c": 9.04}, "sites": [["Sr", "4c", 0.1908, 0.25, 0.0959], ["Sr", "4c", 0.2788, 0.25, 0.6355], ["V", "4c", 0.477, 0.25, 0.5196], ["V", "8d", 0.1586, 0.5064, 0.4595], ["Se", "4c", 0.0581, 0.25, 0.5952], ["Se", "8d", 0.0474, 0.0177, 0.1767], ["Se", "8d", 0.1824, 0.52, 0.8123], ["O", "4c", 0.0403, 0.25, 0.7762], ["O", "4c", 0.4363, 0.25, 0.3574], ["O", "8d", 0.0595, 0.1133, 0.0209], ["O", "8d", 0.0822, 0.5991, 0.4429], ["O", "8d", 0.0935, 0.6176, 0.1116], ["O", "8d", 0.1246, 0.0876, 0.2726], ["O", "8d", 0.13, 0.1277, 0.5951], ["O", "8d", 0.2142, 0.5697, 0.6372], ["O", "8d", 0.2393, 0.6202, 0.913], ["O", "8d", 0.2482, 0.1061, 0.8523]], "relaxed_in": "PBEsol", "starting_structure": "a measured one from the Crystallography Open Database", "before_relaxation": {"space_group": "Pnma", "cell": {"a": 16.921, "b": 10.644, "c": 9.059}, "sites": [["Sr", "4c", 0.191, 0.25, 0.1143], ["Sr", "4c", 0.2824, 0.25, 0.6449], ["V", "4c", 0.4794, 0.25, 0.5207], ["V", "8d", 0.1593, 0.5076, 0.4694], ["Se", "4c", 0.0628, 0.25, 0.6036], ["Se", "8d", 0.0471, 0.0187, 0.1825], ["Se", "8d", 0.1854, 0.5195, 0.8214], ["O", "4c", 0.044, 0.25, 0.7813], ["O", "4c", 0.4323, 0.25, 0.368], ["O", "8d", 0.0604, 0.1154, 0.0331], ["O", "8d", 0.0889, 0.6065, 0.4646], ["O", "8d", 0.0898, 0.6157, 0.1191], ["O", "8d", 0.1215, 0.0827, 0.2831], ["O", "8d", 0.1302, 0.1305, 0.6005], ["O", "8d", 0.2172, 0.5653, 0.6505], ["O", "8d", 0.2394, 0.6199, 0.9219], ["O", "8d", 0.2482, 0.1059, 0.8604]]}}, "values": {"volume_Å3_per_atom": 14.21, "density_g_per_cm3": 4.22, "formation_energy_eV_per_atom": -1.732, "band_gap_eV": 1.07, "least_direct_gap_eV": 1.07, "magnetic_order": "antiferromagnetic", "net_spin_moment_μB_per_formula_unit": 0.0, "largest_atomic_spin_moment_μB": 0.64}, "measured": ["The calculation began from the structure of COD 4317369 (Zhang et al., Inorganic Chemistry, 2010, doi:10.1021/ic1020737)."], "notes_on_the_results": {"notes": ["Relaxed Sr₂(VO)₃(SeO₃)₅: space group Pnma, 112 atoms in the primitive cell, 14.21 Å³ per atom, 4.22 g/cm³", "Neighbours: Sr1 has 8 O at 2.51 to 2.84 Å [distorted SrO₈ cube; 2 more O at 3.39 Å]. Sr2 has 8 O at 2.46 to 2.81 Å [distorted SrO₈ cube]. V1 and V2 have 6 O (1 at 1.61 and 5 at 1.94 to 2.20 Å) [VO₆ octahedron, uneven bonds, angles 70 to 108°]. Se1, Se2 and Se3 have 3 O at 1.66 to 1.77 Å [SeO₃ trigonal pyramid]. O1 has 1 Se at 1.66 Å and 1 V at 2.12 Å (Se–O–V 161°). O2 and O4 have 1 V at 1.61 Å. O3, O5, O6 and O7 have 1 Se at 1.71 to 1.76 Å, 1 V at 1.94 to 2.04 Å (Se–O–V 114 to 135°) and 1 Sr at 2.55 to 2.81 Å. O8 and O9 have 1 Se at 1.69 to 1.75 Å, 1 V at 1.97 to 2.20 Å and 1 Sr at 2.46 to 2.51 Å. O10 has 1 Se at 1.77 Å, 1 V at 2.11 Å (Se–O–V 99°) and 2 Sr at 2.54 and 2.84 Å. The shortest Sr–V distance is 3.45 Å.", "Formation energy: −1.732 eV per atom, from fcc Sr (space group Fm-3m), bcc V (space group Im-3m), trigonal Se (space group P3_121) and O₂ molecules.", "Magnetism: antiferromagnetic, with no net moment. Spins are opposed in all of the V2–V2 pairs at 5.18 Å and in half of the V1–V2 pairs at 5.25 Å. The moments within atomic spheres, whose radii are about 0.4 of each atom's shortest bond and so grow with it, are V1 ±0.63, V2 ±0.63, O2 ±0.07, O4 ±0.07 μB. A doubled cell would be over our limit of 160 atoms, so spins that are one cell apart were parallel in every start.", "This is the lowest state found from 43 collinear starts. On the structure relaxed from parallel spins, rougher runs with fewer k-points give the states these energies in meV per V, by the share of pairs that are opposed: this order (all of V2–V2 at 5.18 Å, half of V1–V2 at 5.25 Å and all of V2–V2 at 5.31 Å), −4.8; all of V2–V2 at 5.18 Å, half of V1–V2 at 5.25 Å and none of V2–V2 at 5.31 Å, −4.6; half of V2–V2 at 5.18 Å, 3/4 of V1–V2 at 5.25 Å and half of V2–V2 at 5.31 Å, −4.5; parallel, 0. With the full k-points, and relaxed only where that promised a gain, this state lies 4.8 meV per V below parallel spins. Relaxing this order promised next to no gain, so its structure is the one to which the parallel start relaxed. The list leaves out further states, from −4.2 up.", "Band gap (PBEsol): 1.07 eV, direct, at Γ. The valence bands are as high at the zone-boundary point k = (0, 0.5, 0.5), to within 0.01 eV. Here k is in the reciprocal axes of the conventional cell."]}, "run_times": {"this_calculation": ["The learned potential PET-OMat, first guess at the structure, which DFT may not use (112 atoms): 34 s on 4 vCPUs (AMD EPYC).", "PBEsol single point, 49 runs (112 atoms): from 34 s (8 k-points, spin-polarised, light settings) to 6.3 min (24 k-points, spin-polarised) on 16 vCPUs, summing to 60 min.", "PBEsol relaxation (112 atoms, 18 k-points, spin-polarised, 8 steps): 2.9 min on 16 vCPUs (AMD EPYC).", "PBEsol single point with band energies, 2 runs (112 atoms, 24 k-points, spin-polarised): 5.7 min (bands at 39 k-points) and 8.6 min (bands at 40 k-points) on 16 vCPUs (AMD EPYC).", "Together these used 20 vCPU-hours."]}}